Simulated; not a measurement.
{"formula": "Li4PtHfO6", "space_group": "C2", "property": "electric field gradients and quadrupole couplings", "method": {"name": "r²SCAN", "program": "dft", "known_error": "In our tests on 74 crystals, 83 quadrupole couplings of various elements lay typically 10% from the measured ones, and within 25% four times in five, though small ones can be far off."}, "notes": ["The gradients are for atoms at rest. Vzz is the tensor's principal value of largest size. A coupling is the size of eQVzz/h, for the isotope's tabulated quadrupole moment Q (Stone, IAEA, INDC(NDS)-0833, 2021). A site's number counts its element's sites in the structure's order.", "Spin–orbit coupling is left out, which can move the gradients at and beside Pt and Hf. In our tests it moved some heavy elements' by next to nothing, and Bi's in Bi₂Se₃ by over half.", "The remaining notes are on the crystal's structure and ground state.", "In our tests on compounds of Rh, Ir, Pd, Pt or Au with oxygen or a halogen, the gap in r²SCAN was typically 30 to 50% narrower than HSE06's, which may itself be too wide."], "structure": {"cell": {"a": 5.175, "b": 9.014, "c": 5.188, "beta": 108.6}, "sites": [["Li", "2a", 0, 0, 0], ["Li", "2a", 0, 0.3141, 0], ["Li", "2a", 0, 0.6883, 0], ["Li", "2b", 0, 0.1642, 0.5], ["Pt", "2b", 0, 0.8313, 0.5], ["Hf", "2b", 0, 0.4989, 0.5], ["O", "4c", 0.2332, 0.6678, 0.7407], ["O", "4c", 0.2473, 0.8358, 0.2624], ["O", "4c", 0.2414, 0.9902, 0.7367]], "relaxed_in": "r²SCAN", "starting_structure": "a calculated one from the Open Quantum Materials Database"}, "values": {"sites": {"Li1": {"Vzz_1e21_V_per_m2": -0.105, "asymmetry": 0.79, "Vzz_axis": "towards a neighbouring O", "isotope": "7Li", "quadrupole_coupling_size_MHz": 0.101, "highest_NQR_line_MHz": 0.056}, "Li2": {"Vzz_1e21_V_per_m2": 0.107, "asymmetry": 0.16, "Vzz_axis": "at 81° to its shortest bond (to O)", "isotope": "7Li", "quadrupole_coupling_size_MHz": 0.104, "highest_NQR_line_MHz": 0.052}, "Li3": {"Vzz_1e21_V_per_m2": -0.092, "asymmetry": 0.46, "Vzz_axis": "at 75° to its shortest bond (to O)", "isotope": "7Li", "quadrupole_coupling_size_MHz": 0.089, "highest_NQR_line_MHz": 0.046}, "Li4": {"Vzz_1e21_V_per_m2": -0.066, "asymmetry": 0.29, "Vzz_axis": "at 56° to its shortest bond (to O)", "isotope": "7Li", "quadrupole_coupling_size_MHz": 0.064, "highest_NQR_line_MHz": 0.032}, "Pt": {"Vzz_1e21_V_per_m2": null}, "Hf": {"Vzz_1e21_V_per_m2": 4.25, "asymmetry": 0.47, "isotope": "177Hf", "quadrupole_coupling_size_MHz": 346, "highest_NQR_line_MHz": 72.5}, "O1": {"Vzz_1e21_V_per_m2": 11.9, "asymmetry": 0.03, "isotope": "17O", "quadrupole_coupling_size_MHz": 7.34, "highest_NQR_line_MHz": 2.2}, "O2": {"Vzz_1e21_V_per_m2": 12.2, "asymmetry": 0.04, "isotope": "17O", "quadrupole_coupling_size_MHz": 7.52, "highest_NQR_line_MHz": 2.26}, "O3": {"Vzz_1e21_V_per_m2": 12.8, "asymmetry": 0.05, "isotope": "17O", "quadrupole_coupling_size_MHz": 7.89, "highest_NQR_line_MHz": 2.37}}}, "ground_state": {"method": "r²SCAN", "program": "dft", "energy_above_hull_meV_per_atom": 21, "magnetic_order": "none"}, "notes_on_the_results": {"notes": ["In 10²¹ V/m², Vzz comes out as −2.61 (asymmetry 0.18) at Pt. That isn't given as a value, since it's what is left of large parts that cancel, on which our codes have disagreed."]}, "run_times": {"this_property": ["r²SCAN single point with electric field gradients (12 atoms, 7×7×7 k-mesh): 38 s on 4 vCPUs (Intel Xeon)."]}}